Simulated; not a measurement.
{"fragment": "HCHO", "formula": "CH2O", "covered_by": "acac*, 5 in the cell, or 3.1 a nm²", "abbreviations": {"acac": "acetylacetonate, C5H7O2"}, "face": "Ir(111)", "about": "Part of a network of reactions for the thermal atomic layer deposition of Ir on itself. The slab was cut from the crystal at rev-vdW-DF2's lattice (a = 3.859 Å), and is 11.1 Å thick, with its lowest 67% of atoms held. In rev-vdW-DF2's tests of this slab with Cl, CO and an adatom, a finer k-mesh than the energies' moved an energy of adsorption by up to 0.02 eV (1.0%), a wider cell (where the site was the same) by 0.05 eV (2.3%), and more held layers by 0.06 eV (2.9%), where the percentages are of those energies' mean size.", "method": "Plane-wave PAW DFT in our DFT code. rev-vdW-DF2 made the structures and vibrations, from starts that learned potentials proposed, and r²SCAN+rVV10, optB88-vdW and RPBE are single points on those structures. optB88-vdW is close kin to rev-vdW-DF2, so their agreement shows little. RPBE has no dispersion, so it binds large fragments too weakly, to the slab and to each other. A star marks what is adsorbed. Energies are electronic, with no zero-point energy unless they say so. PET-MAD ran with D3 dispersion. The slab is Ir150, with its lowest 100 atoms held, in a cell of 1.61 nm² by 30 Å, with a dipole correction. Its k-mesh is 2×2 shifted for structures and 3×3 shifted for energies, which are extrapolated from a Gaussian smearing of 0.2 eV. Each energy had a search for lower electronic states. rev-vdW-DF2's also tested for a magnet, and the other methods have spin only where it found one. In a bond or a structure the slab's atoms are marked (s) and the layer's (l), and z is from the slab's highest atom under the layer alone. Atoms count as bonded within 1.22 times the sum of their covalent radii plus 0.1 Å, and hollows of different stacking aren't told apart. Wavenumbers are with the slab held still, so by the reduced mass the stretch of a bond to one of its atoms is too low, by up to about half where that atom is much the lighter. The layer is held still too, so the stretch of a heavy atom's bond to one of its light atoms can be several times too low. The layer's copies are spectators, and whatever the equation names is added to them. Every structure has that same count, which stay whole on the slab but are arranged anew, and its energy is taken against the layer alone, as its own search arranged it, which needn't be the lowest way. What is added can squeeze the spectators into the rest of a small cell, which can cost more than on a wide face at this coverage. Only a metal atom that is added, bare or in a complex, may bond to spectators, and not if one of its ligands is their like. Any other bond to one counts as another species, and so as another step. Whether such a layer would form, or last at a process's temperature, isn't tested here.", "the_layer_alone_in_rev-vdW-DF2": {"copies_by_their_bonds": {"C to 1 Ir; O to 1 Ir (×2)": 3, "C to 1 Ir (×2); O to 1 Ir (×2)": 2}}, "known_errors": ["Against 9 binding energies of H, O and small molecules on Ru, Rh and Ir, derived from measurements, the mean absolute error was 0.33 eV (29% of the mean size) in rev-vdW-DF2, 0.49 (43%) in r²SCAN+rVV10, 0.33 (29%) in optB88-vdW and 0.29 (25%) in RPBE. In rev-vdW-DF2, all of them were too strong. RPBE's error is mostly that of NH₃ and two alkanes, which it binds too weakly or not at all. In rev-vdW-DF2, 7 differences between them of over 0.2 eV (0.61 on average) were 25% off, and 100% had the right sign. So rev-vdW-DF2 missed our pass mark (0.2 eV and 25%, with differences under 50% off and 85% right in sign). Trends between faces are barely tested. No measured case had a halogen, a precursor or a large ligand, or was on Mo or a compound.", "That check is of clean faces. Among spectators only two values were checked, water's binding among O on Ru and CO's barrier to burning among O on Rh (with 0.44 of a layer, against the measured 0.5), and the mean absolute error was 0.18 eV (20% of the mean size) in rev-vdW-DF2, 0.33 (37%) in r²SCAN+rVV10, 0.18 (21%) in optB88-vdW and 0.27 (30%) in RPBE. These are too few for a pass.", "A lower arrangement may exist. A fragment that is no step's reactant has seldom had such a start.", "Of 161 random states and tops on covered faces, a search twice as long from another seed found one lower by over 0.1 eV for 29 (18%), by 1.12 eV at most, and only a higher one for 25. It found one for 1 of the 2 that had none.", "In 14 random cases with no spin in the narrower cells, VASP's r²SCAN+rVV10 gave the saddles' heights over their two ends within 0.008 eV of this program's on average (1.0% of their mean size), and 0.04 eV at worst."], "search": "The learned potential PET-MAD relaxed 73 starts, and then 32 changes to the lowest. Some were set aside, as it bonded to a spectator (8 starts); a spectator broke up (2 starts); it broke up (1 start). Another learned potential relaxed the lowest again. DFT relaxed 4 of the proposed structures.", "reaction": "HCHO(g) → HCHO*", "its_energy_eV": {"covered": {"rev-vdW-DF2": -0.8, "r²SCAN+rVV10": -1.09, "optB88-vdW": -0.78, "RPBE": 0.28, "range": "1.37 eV, 186% of their mean size (0.31 eV without RPBE)", "signs": "differ, but only by RPBE's"}, "clean": {"rev-vdW-DF2": -1.08, "r²SCAN+rVV10": -1.33, "optB88-vdW": -1.03, "RPBE": -0.27}}, "rise_from_the_clean_face_eV": {"rev-vdW-DF2": 0.28, "r²SCAN+rVV10": 0.25, "optB88-vdW": 0.25, "RPBE": 0.54, "range": "0.29 eV, 88% of their mean size (0.03 eV without RPBE)", "signs": "agree"}, "in_rev-vdW-DF2": {"bonded": "C to 1 Ir; O to 1 Ir", "bonded_on_the_clean_face": "C to 1 Ir; O to 2 Ir", "bonds_to_the_slab_Å": {"C1–Ir(s)": [2.12], "O4–Ir(s)": [2.04]}, "own_bonds_Å": {"C1–H2": 1.1, "C1–H3": 1.1, "C1–O4": 1.4}, "bader_charge_e": -0.55, "bader_charges_e": {"C1": 0.38, "H2": 0.0, "H3": 0.03, "O4": -0.96}, "work_function_eV": {"the_layer_alone": 3.24, "with_it": 3.16}, "wavenumbers_cm-1": "133 182 250 418 563 651 918 1111 1136 1408 2906 2971", "to_the_nearest_spectators_Å": ["H2–H(l) 1.96", "H2–H(l) 2.19", "H3–O(l) 2.29"], "structure_Å": "C1 0.00 0.00 1.90; H2 0.68 -0.75 2.33; H3 -0.97 0.01 2.43; O4 0.60 1.26 1.88; Ir(s) -0.42 -0.62 -0.08; Ir(s) 0.89 1.70 -0.09; H(l) 0.43 -2.47 3.25; H(l) 2.06 0.21 3.73; O(l) -3.08 -0.74 1.96"}, "notes": ["Some of the clean face's values are from a cell of another width."], "doubts": ["Some of these results are doubtful; see the notes after them."], "notes_on_the_results": {"doubts": ["In rev-vdW-DF2 1 of 3 starts of HCHO* on the clean face didn't stay as they were. The lowest of those became HCO* + H*, 0.55 eV below the given state, which may be short-lived."]}, "run_times": ["a search for a fragment's layers with the learned potential PET-MAD (276 atoms): 7,503 s on 16 vCPUs (AMD EPYC).", "anneals by molecular dynamics, and relaxations with a learned potential, and not DFT (220 atoms): 168 s on one shared H100.", "relaxations with a learned potential, and not DFT, 2 runs (220 to 224 atoms): 2 to 5 s each on one shared H100.", "rev-vdW-DF2 relaxation of a slab in our DFT code, 9 runs (220 to 224 atoms): 381 to 2,251 s each on 16 vCPUs (AMD EPYC, Intel Xeon).", "a run of our DFT code that needed more memory (220 atoms): 724 s on 32 vCPUs (AMD EPYC).", "rev-vdW-DF2 single point on a slab in our DFT code, with a search for lower electronic states (220 atoms): 925 s on 60 vCPUs (Intel Xeon).", "a search for a fragment's poses with the learned potential PET-MAD (154 atoms): 419 s on 16 vCPUs (AMD EPYC).", "a search for a fragment's poses among spectators with the learned potential PET-MAD (224 atoms): 1,793 s on 16 vCPUs (Intel Xeon).", "rev-vdW-DF2 single point on a slab in our DFT code, with a search for lower electronic states, 3 runs (220 to 224 atoms): 827 to 3,268 s each on 32 vCPUs (AMD EPYC, Intel Xeon).", "r²SCAN+rVV10 single point on a slab in our DFT code, with a search for lower electronic states, 2 runs (220 to 224 atoms): 466 to 532 s each on 32 vCPUs (AMD EPYC).", "optB88-vdW single point on a slab in our DFT code, with a search for lower electronic states, 2 runs (220 to 224 atoms): 193 to 200 s each on 32 vCPUs (AMD EPYC, Intel Xeon).", "RPBE single point on a slab in our DFT code, with a search for lower electronic states, 2 runs (220 to 224 atoms): 113 to 128 s each on 32 vCPUs (AMD EPYC).", "rev-vdW-DF2 single point on a slab in our DFT code, with a search for lower electronic states (220 atoms): 176 s on 16 vCPUs (AMD EPYC).", "rev-vdW-DF2 force constants of an adsorbate by finite differences in our DFT code (224 atoms): 2,085 s on 16 vCPUs (Intel Xeon)."]}